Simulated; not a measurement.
{"formula": "Ba6N3ClF2", "space_group": "P-3m1", "property": "relaxed structure and formation energy", "method": {"name": "r²SCAN+rVV10", "program": "dft"}, "notes": ["A learned potential took the relaxation's first steps, and DFT finished it. No distortion of lower symmetry was looked for, except any that an order of spins or orbitals brings, so the crystal may be unstable against one.", "The hull is built from a list of measured and predicted phases of these elements, in the same method. Most of those were relaxed by a learned potential and then loosely by DFT, which in a few left the potential's cell as it was.", "A label such as Ba1 counts that element's sites, in the structure's order.", "The formation energy is relative to bcc Ba, N₂ molecules, Cl₂ molecules and F₂ molecules.", "Our list of phases has no other structure of this formula, so none was compared.", "The gap in r²SCAN+rVV10 is typically 20 to 30% too narrow, by our tests."], "values": {"formation_energy_eV_per_atom": -1.904, "energy_above_hull_meV_per_atom": 2, "cohesive_energy_eV_per_atom": 4.47, "band_gap_eV": 1.11, "gap_is_direct": true, "least_direct_gap_eV": 1.11, "density_g_per_cm3": 5.41, "volume_Å3_per_atom": 24.02, "magnetic_order": "none", "dimensions_of_bonding": 3, "is_polar": false, "nearest_neighbours_Å": {"Ba–N": 2.75, "Ba–F": 2.91, "Ba–Cl": 3.3}, "neighbours": {"Ba1 and Ba2": "3 N at 2.75 Å and 3 F at 2.91 Å [BaN₃F₃ octahedron, angles 87 to 93°]", "Ba3": "3 N at 2.75 Å and 3 Cl at 3.30 Å [BaN₃Cl₃ octahedron, angles 75 to 95°]", "N1 and N2": "6 Ba at 2.75 Å", "Cl": "6 Ba at 3.30 Å", "F": "6 Ba at 2.91 Å"}, "shortest_distances_of_other_pairs_Å": {"Ba–Ba": 3.78}, "lowest_mixture_of_other_formulas": [{"formula": "Ba2NF", "space_group": "R-3m", "share_of_atoms": 0.667, "formation_energy_eV_per_atom": -2.027, "structure_is_from": "the Materials Project"}, {"formula": "Ba2NCl", "space_group": "R-3m", "share_of_atoms": 0.333, "formation_energy_eV_per_atom": -1.664, "structure_is_from": "the Materials Project"}], "energy_above_that_mixture_meV_per_atom": 2}, "structure": {"cell": {"a": 4.009, "c": 20.708}, "sites": [["Ba", "2c", 0, 0, 0.2424], ["Ba", "2d", "1/3", "2/3", 0.0721], ["Ba", "2d", "1/3", "2/3", 0.6135], ["N", "1a", 0, 0, 0], ["N", "2d", "1/3", "2/3", 0.3145], ["Cl", "1b", 0, 0, 0.5], ["F", "2d", "1/3", "2/3", 0.8427]], "relaxed_in": "r²SCAN+rVV10", "before_relaxation": {"source": "a calculated one, made by putting other elements into a structure from the Materials Project or the Crystallography Open Database and relaxing it with the learned potential PET-OMat", "space_group": "P-3m1", "cell": {"a": 4.087, "c": 21.098}, "sites": [["Ba", "2c", 0, 0, 0.2445], ["Ba", "2d", "1/3", "2/3", 0.0712], ["Ba", "2d", "1/3", "2/3", 0.6128], ["N", "1a", 0, 0, 0], ["N", "2d", "1/3", "2/3", 0.316], ["Cl", "1b", 0, 0, 0.5], ["F", "2d", "1/3", "2/3", 0.8419]]}}, "notes_on_the_results": {"notes": ["Through their 3 N and 3 F, Ba1 and Ba2 each share edges with 12 Ba, and corners with 6 Ba (Ba–N/F–Ba 180°). Through its 3 N and 3 Cl, Ba3 shares edges with 12 Ba, and corners with 6 Ba (Ba–N/Cl–Ba 180°).", "The relaxed crystal is itself among the listed phases, one built by analogy with a form of Ba₆N₃Br₂Cl.", "No moments survive from a start with parallel spins.", "The band gap is direct, at M."], "on_the_method": {"known_error": "On compounds with a large volume per atom in our tests, it missed measured formation enthalpies by 0.06 eV per atom and volumes by 1.7% on average. Its competing phases and elements may have used any of our builds. Put on one zero, their energies agreed within 0.13 meV per atom in nine of ten, but about one magnetic run in fifty ended in another state."}}, "run_times": {"relaxation_and_ground_state": ["The learned potential PET-MAD, first guess at the structure, which DFT may not use (12 atoms): 11 s on 4 vCPUs (AMD EPYC).", "r²SCAN+rVV10 single point, 2 runs (12 atoms): 9 s (36 k-points, spin-polarised) and 10 s (162 k-points) on 4 vCPUs (AMD EPYC).", "r²SCAN+rVV10 relaxation (12 atoms, 36 k-points, 5 steps): 17 s on 4 vCPUs (Intel Xeon).", "r²SCAN+rVV10 single point with band energies, 2 runs (12 atoms, 36 k-points): 8 s (bands at 7 k-points) and 10 s (bands at 34 k-points) on 4 vCPUs.", "Together these used 4.3 vCPU-minutes."]}}